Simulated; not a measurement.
{"formula": "CsCeCdSe3", "space_group": "Cmcm", "property": "relaxed structure and ground state", "method": {"name": "r²SCAN+D4", "program": "dft", "in_general": "The crystal is relaxed with density functional theory in a plane-wave PAW code, using r²SCAN+D4, with spin. That is r²SCAN, a meta-GGA functional, with the D4 correction for dispersion forces. DFT starts from a learned potential's guess (PET-MAD or PET-OMat) where that lies near the starting structure, and from the starting structure too where the guess goes far. A few collinear magnetic orders are tried wherever a moment survives, and the relaxation keeps the starting symmetry unless such an order lowers it. All this is at 0 K, for perfectly ordered crystals, without zero-point energy, spin–orbit coupling or a Hubbard U. D4 adds an attraction between pairs of atoms, whose strength goes by their elements, their numbers of neighbours and their estimated charges, and a term for triples. For many elements the pairs' strength can change abruptly with the number of neighbours, which put steps of up to 40 meV per atom in the energies of their measured crystals as we scaled the cells. Such steps turned up with Be, Na, Mg, K, Ca, Cr, Mn, Fe, Co, Ni, Rb, Sr, Tc, Ru, Pd, In, Sn, Cs, Ba, Eu, Re, Os, Tl and Pb, though seldom with some of them. Smaller ones, of up to about 7 meV per atom, also turned up with some of the other elements, most often Mo and W."}, "notes": ["r²SCAN leaves the 4f electron of trivalent Ce at the Fermi level, which can make an insulator a metal. A partly filled 4f shell has several states in r²SCAN, and a calculation can end in one that is up to 0.1 eV per atom above the lowest.", "The dispersion term of r²SCAN+D4 can change abruptly with an atom's number of neighbours. As we scaled measured crystals' cells, this put steps of up to 5 meV per atom in the energies of some with Cs. We didn't check this crystal or its elements' references for such a step. One could make its cell and energy wrong."], "values": {"volume_Å3_per_atom": 33.45, "density_g_per_cm3": 5.15, "formation_energy_eV_per_atom": -1.616, "band_gap_eV": 1.1, "least_direct_gap_eV": 1.1, "magnetic_order": "antiferromagnetic", "net_spin_moment_μB_per_formula_unit": 0.0, "largest_atomic_spin_moment_μB": 1.02}, "structure": {"cell": {"a": 4.41, "b": 15.875, "c": 11.465}, "sites": [["Cs", "4c", 0, 0.2571, 0.25], ["Ce", "4a", 0, 0, 0], ["Cd", "4c", 0, 0.5395, 0.25], ["Se", "4c", 0, 0.9399, 0.25], ["Se", "8f", 0, 0.3778, 0.5535]], "relaxed_in": "r²SCAN+D4", "starting_structure": "a measured one from the Crystallography Open Database", "before_relaxation": {"space_group": "Cmcm", "cell": {"a": 4.388, "b": 15.758, "c": 11.424}, "sites": [["Cs", "4c", 0, 0.2578, 0.25], ["Ce", "4a", 0, 0, 0], ["Cd", "4c", 0, 0.5401, 0.25], ["Se", "4c", 0, 0.9396, 0.25], ["Se", "8f", 0, 0.3764, 0.5535]]}}, "measured": ["Measured at 153 K: a = 4.388 Å, b = 15.758 Å and c = 11.424 Å (Mitchell et al., Inorganic Chemistry, 2003; COD 4313789). The relaxed volume is 1.6% larger. In the measured cell, the relaxed fractional coordinates put every atom within 0.03 Å of its measured place."], "notes_on_the_results": {"notes": ["Relaxed CsCeCdSe₃: space group Cmcm, 12 atoms in the primitive cell, 33.45 Å³ per atom, 5.15 g/cm³", "Neighbours: Cs has 8 Se (2 at 3.64, 4 at 3.81 and 2 at 3.97 Å). Ce has 6 Se (4 at 3.00 and 2 at 3.02 Å) [CeSe₆ octahedron, angles 85 to 95°]. Cd has 4 Se (2 at 2.61 and 2 at 2.71 Å) [CdSe₄ tetrahedron, angles 107 to 120°]. Se1 has 2 Cd at 2.71 Å (109° apart), 2 Ce at 3.02 Å and 2 Cs at 3.64 Å. Se2 has 1 Cd at 2.61 Å, 2 Ce at 3.00 Å and 3 Cs (2 at 3.81 and 1 at 3.97 Å). The shortest Ce–Cd distance is 3.67 Å.", "Formation energy: −1.616 eV per atom, from bcc Cs (space group Im-3m), fcc Ce (space group Fm-3m), hcp Cd (space group P6_3/mmc) and trigonal Se (space group P3_121).", "Magnetism: antiferromagnetic, with no net moment. Spins are opposed in all of the Ce–Ce pairs at 4.41 Å and in all at 5.73 Å. The spins form alternating (112) layers, 3.4 Å apart. The pairs that Se bridges at over 140° are Ce–Se–Ce at 5.73 Å (143°), all opposed. The moments within atomic spheres, whose radii are about 0.4 of each atom's shortest bond and so grow with it, are Ce ±1.02 μB.", "This is the lowest state found from ten collinear starts. On the structure relaxed from parallel spins, rougher runs with fewer k-points give the states these energies in meV per Ce, by the share of Ce–Ce pairs that are opposed: this order (all at 4.41 Å, all at 5.73 Å and half at 8.24 Å), −1.3; all at 4.41 Å, half at 5.73 Å and half at 8.24 Å, −1.0; all at 4.41 Å, none at 5.73 Å and half at 8.24 Å, −0.8; none at 4.41 Å, all at 5.73 Å and none at 8.24 Å, −0.6; parallel, 0. With the full k-points, and relaxed only where that promised a gain, this state lies 1.1 meV per Ce below parallel spins. This order promised next to none, so its structure is the one to which the parallel start relaxed. The list leaves out further states, from −0.6 up.", "Band gap (r²SCAN+D4): 1.10 eV, direct. That is in the zone of the magnetic cell, which is twice as large as the crystal's primitive cell and folds its bands."]}, "run_times": {"this_calculation": ["r²SCAN+D4 single point, 5 runs (12 atoms): from 36 s (48 k-points, light settings) to 1.8 min (24 k-points, spin-polarised) on 4 vCPUs, summing to 5.1 min.", "r²SCAN+D4 single point, 11 runs (spin-polarised): from 19 s (24 atoms, 24 k-points, light settings) to 75 s (12 atoms, 144 k-points) on 16 vCPUs, summing to 8.2 min.", "r²SCAN+D4 relaxation (12 atoms, 81 k-points, spin-polarised, 7 steps): 88 s on 16 vCPUs (AMD EPYC).", "r²SCAN+D4 single point with band energies, 2 runs (24 atoms, 72 k-points, spin-polarised): 93 s (bands at 30 k-points) and 1.9 min (bands at 62 k-points) on 16 vCPUs (AMD EPYC).", "Together these used 3.8 vCPU-hours."]}}